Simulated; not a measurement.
{"formula": "CuMn2F9", "space_group": "C2/m", "property": "orbital make-up of the electronic states", "method": {"name": "r²SCAN+U (U = 3 eV on Cu and 1.7 eV on Mn), with Löwdin's projections of the states", "program": "our DFT code", "known_error": "In our tests on eleven compounds of Cr to Ni, VASP's U, which acts on other orbitals than our DFT code's, gave the d states 1 to 9 points more of the valence edge, in one made the lowest empty state another band's, and moved the d states' centre up by up to 0.4 eV and the anion's p down by up to 0.6 in the five where those were compared, while another choice of orbitals often changes a share by 10 to 60% of itself."}, "notes": ["Our DFT code projects the states on free atoms' orbitals, made orthogonal by Löwdin's method, and our own script averages over energy, so counts and shares are approximate.", "A shell's centre is the mean energy of the middle 80% of its filled states, over all its element's atoms, and its marks are the means around their 10% and 90% points. Its count includes its share of the bonds, so a formally empty shell has one too.", "What a shell has below the lowest energy that is counted, as in the 2s bands of N, O and F, is left out, so its count can be short.", "Energies are from the Fermi level, and states are counted down to −12 eV. A shell may have gaps between its marks, so its centre is a mean and needn't be a level. Weight in a distant band can pull a mark far out, and the centre too.", "The U lowers the filled states of the shell that it acts on and raises the empty ones, so these figures depend on its size.", "Densities of states are of both spins, and are converged to about 5%, except beside narrow peaks and in dips. Those at the Fermi level are averaged over about 0.1 eV, so beside a steep edge they take in its tail.", "The rest of the states lies in shells that aren't named, such as most elements' outer s, or in no orbital, as between the atoms. Most metals' empty p shells aren't projected on, so their neighbours' counts and shares take in part of that weight.", "The remaining notes are on the crystal's structure and ground state.", "r²SCAN+U can choose the wrong magnetic order, or give one to a crystal that really has none.", "With a U, an order of the d orbitals can distort a crystal far more than it really does."], "caution": "The crystal's structure or ground state is in some doubt; see the notes after the results.", "values": {"filled_shells": {"Cu 3d": {"electrons_per_atom": 9.0, "centre_eV": -3.78, "lower_mark_eV": -6.3, "upper_mark_eV": -1.9}, "Mn 3d": {"electrons_per_atom": 4.6, "centre_eV": -4.74, "lower_mark_eV": -6.9, "upper_mark_eV": -1.6}, "F 2p": {"electrons_per_atom": 5.6, "centre_eV": -4.07, "lower_mark_eV": -6.6, "upper_mark_eV": -2.3}}, "states_at_the_fermi_level_per_eV_per_atom": 0.008, "mean_states_per_eV_per_atom_in_ranges_from_the_fermi_level": {"−1.5 to 0 eV": 0.08, "−0.3 to 0 eV": 0.04, "0 to 0.3 eV": 0.027, "0 to 1.5 eV": 0.12}, "shares_at_the_fermi_level_percent": {"Mn 3d": 51, "F 2p": 27, "Cu 3d": 17, "the rest": 6}, "states_at_the_fermi_level_per_eV_per_atom_of_its_element": {"Cu 3d": 0.017, "Mn 3d": 0.026, "F 2p": 0.003}}, "structure": {"cell": {"a": 9.316, "b": 5.37, "c": 6.61, "beta": 91}, "sites": [["Cu", "2a", 0, 0, 0], ["Mn", "4i", 0.3288, 0, 0.3323], ["F", "2d", 0, 0.5, 0.5], ["F", "4f", 0.25, 0.25, 0.5], ["F", "4i", 0.1515, 0, 0.1876], ["F", "8j", 0.0995, 0.2619, 0.8267]], "relaxed_in": "r²SCAN+U (U = 3 eV on Cu and 1.7 eV on Mn)", "starting_structure": "a calculated one, made by putting other elements into a structure from the Materials Project or the Crystallography Open Database and relaxing it with the learned potential PET-OMat"}, "ground_state": {"method": "r²SCAN+U", "program": "our DFT code", "energy_above_hull_meV_per_atom": 54, "magnetic_order": "ferrimagnetic", "kind_of_order_is_decided_in_this_method": false}, "notes_on_the_results": {"notes": ["Within 1.5 eV of the Fermi level the density of states, per eV and atom and averaged over about 0.1 eV, is highest (0.28) at +0.50 eV. It stays above half of that from +0.33 to +0.62 eV. Unaveraged, it is under 0.002, as in a gap or a very light band, from about −1.23 to −0.92 eV.", "The remaining notes are on the crystal's structure and ground state.", "The crystal's relaxation began in space group P-3m1 with 12 atoms in the primitive cell, and didn't keep that symmetry.", "The magnetic order is undecided, since the lowest states are too close to rank with confidence.", "The electrons with a U may settle in several states, and this is the lowest that a search found in this cell.", "The crystal comes out as a metal with its U, which suits insulators: a U favours moments, and an order of charges or orbitals that would open a gap can be missed."]}, "run_times": {"this_property": ["Our DFT code, r²SCAN+U single point with density of states (12 atoms, 384 k-points, 1,960-point k-mesh for the density of states, spin-polarised): 75 s on 16 vCPUs (AMD EPYC)."]}}